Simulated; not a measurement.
{"formula": "Rb2FeTe2", "space_group": "Ibam", "property": "effective masses", "method": {"name": "r²SCAN+rVV10 without spin–orbit coupling or phonons, as the bare bands' conductivity masses, averaged over each edge's carriers at 300 K", "program": "The DFT code and BoltzTraP2 26.3.1"}, "notes": ["A carrier's mass is the harmonic mean over directions.", "The distance to the next band is the least at one k-point, among the states within 0.1 eV of the edge.", "Spin–orbit coupling splits a degenerate valence top, and can make the holes' density-of-states mass lighter.", "The moments are held in their order, which a real crystal may have lost at 300 K. Another order, even of nearly the same energy, can halve or double a heavy mass.", "Values are capped at 50 mₑ. A heavier mass is only rough, and the interpolation's noise can make it far too light.", "The remaining notes are on the crystal's structure and ground state.", "Without a U, the gap in r²SCAN+rVV10 of a compound with moments on an open d shell can be several times too narrow.", "r²SCAN+rVV10 can choose the wrong magnetic order, or give one to a crystal that really has none.", "r²SCAN puts the magnetic metals Cr, Fe and Co too low in energy beside many of their compounds, so this crystal's energy above the hull may be too high."], "caution": "Some of these results are doubtful; see the notes after them.", "structure": {"cell": {"a": 7.583, "b": 14.556, "c": 6.778}, "sites": [["Rb", "8j", 0.1736, 0.3556, 0], ["Fe", "4a", 0, 0, 0.25], ["Te", "8j", 0.1873, 0.1026, 0]], "relaxed_in": "r²SCAN+rVV10", "starting_structure": "a calculated one from the Open Quantum Materials Database"}, "values": {"electron_mass_mₑ": 13, "electron_masses_by_direction_mₑ": {"along c": 4.5, "along a": "over 50", "along b": "over 50"}, "electron_density_of_states_mass_mₑ": 10, "effective_density_of_conduction_states_at_300_K_per_cm3": 8.2e+20, "distance_to_the_next_conduction_band_of_its_spin_eV": 0.0, "hole_mass_mₑ": "over 50", "hole_masses_by_direction_mₑ": {"along c": 31, "along a": "over 50", "along b": "over 50"}, "hole_density_of_states_mass_mₑ": 24, "effective_density_of_valence_states_at_300_K_per_cm3": 2.9e+21, "distance_to_the_next_valence_band_of_its_spin_eV": 0.0}, "ground_state": {"method": "r²SCAN+rVV10", "program": "dft", "energy_above_hull_meV_per_atom": 16, "magnetic_order": "antiferromagnetic"}, "notes_on_the_results": {"notes": ["Electrons: 4.50 mₑ along c, over 500 along a and over 500 along b, with a harmonic mean of 13.3. Their density-of-states mass, with all bands and valleys, is 10.2 mₑ. At the edge's own wavevector, the next band of its spin lies 0.21 eV higher. Among the states within 0.1 eV of the edge, that vertical distance falls to zero.", "Holes: 31.3 mₑ along c, 74 along a and 5900 along b, with a harmonic mean of 66. Their density-of-states mass, with all bands and valleys, is 23.6 mₑ. Two bands of one spin meet at the edge, to within 5 meV.", "The gap of these bands, 1.10 eV, is well under HSE06's, 2.25, but HSE06 can overstate the gaps of such compounds, so either may be the nearer.", "The magnetic cell is twice as large as the crystal's primitive cell. That folds the bands, so the next band can be the same one, brought from another wavevector."], "on_the_method": {"known_error": "We have no test on magnets or on bands as narrow as its electrons' and holes', whose masses depend strongly on the functional, and whose real carriers often hop as small polarons."}}, "run_times": {"this_property": ["r²SCAN+rVV10 single point with band energies, 6 runs (20 atoms, 60 k-points, spin-polarised): from 22 s (bands at 1 k-point) to 5.8 min (bands at 320 k-points) on 16 vCPUs, summing to 12 min.", "BoltzTraP2, band interpolation and Boltzmann transport (20 atoms, 18 bands, 205 irreducible k-points): 4 s on 4 vCPUs (AMD EPYC).", "Together these used 3.1 vCPU-hours."]}}